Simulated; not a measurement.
{"material": "amorphous SiO₂/largely crystalline HfO₂ with an oxide layer of 75% B and 25% P", "family": "dipole layers between amorphous silica and largely crystalline hafnia", "design": {"dopant": "P", "codopant": "B", "share": 75}, "added_cations_1e14_per_cm2": {"B": 5.44, "P": 1.81}, "method": "Learned potentials made this structure. NEP89 quenched the two films, and PET-MAD relaxed them, and then, with every mass set to 25 u, melted the middle of the stack at 5000 K, held it at 3200 K for 4.5 ps, cooled it to 1400 K in 9 ps and then to 100 K, and relaxed it. r²SCAN at 500 eV (PAW, Γ point, dipole correction) then relaxed it for up to 12 steps, towards 0.12 eV/Å. Atoms tagged 0 stayed where the potentials put them, and those tagged 2 moved as one body. The undoped stacks' and crystalline oxides' values were calculated beforehand in the DFT code, with the same PAW files. A threshold shift is the vacuum step of a blank, which is the same stack with a layer of HfO₂, less this stack's. In trials with P alone, no chain of bonds joined the silica to the hafnia in 3 of 16 cells. The shift of such a cell is that of two separate faces with the oxide between them, and not of a bonded gate stack.", "check_against_measurements": "This method missed its check: for six elements, differences between mean shifts were 0.32 V off, where 0.25 was allowed and predicting no change gives 0.44. That supports a large change's direction, and not its size. The other quantities are unchecked. No measured shift was compared for B. No measured shift was compared for P.", "limits": "There is no silicon channel, gate metal or fixed charge, and the layer was put at the interface by hand. The potentials have no explicit long-range electrostatics. PET-MAD's energies favour large dipoles more than r²SCAN's do, so it probably exaggerates differences between layers. The slab's free faces can set its gap. The melt's height is fixed by an assumed volume for each oxide, which the added thickness mostly repeats.", "note": "This is one small glass. Its step scatters from glass to glass by 0.6 to 1.2 V, depending on the layer, so only the mean of many is a prediction. A state's shares are as the DFT code divides it among the atoms, and another division would give other shares.", "zero_of_the_shifts": "The blank only adds HfO₂ to HfO₂, which should shift nothing, yet its vacuum step lies 0.26 ± 0.05 V from that of the stack with no layer, for an unknown cause. So the zero of these shifts is unsure by about that much, and those from the blank were mostly more negative than the measured ones.", "threshold_shift_of_all_cells_V": {"mean": -0.31, "standard_error": 0.099, "cells": 124, "mean_from_the_stack_with_no_layer": -0.061}, "r2SCAN": {"vacuum_step_hafnia_less_silica_eV": -0.955, "slab_gap_eV": 4.045, "highest_filled_state_shares": {"O": 0.95, "Si": 0.0, "Hf": 0.05, "B": 0.0, "P": 0.0}, "lowest_empty_state_shares": {"O": 0.41, "Si": 0.0, "Hf": 0.59, "B": 0.0, "P": 0.0}, "threshold_shift_V": -0.869, "largest_force_left_eV_per_angstrom": 0.06, "dopants": {"B": {"effective_coordination_number": 2.95, "oxygen_bond_angstrom": 1.371, "share_of_its_oxygens_on_Si": 0.19, "share_of_its_oxygens_on_Hf": 0.69}, "P": {"effective_coordination_number": 3.93, "oxygen_bond_angstrom": 1.541, "share_of_its_oxygens_on_Si": 0.12, "share_of_its_oxygens_on_Hf": 0.88}}, "Si_O_Si_bridges": 46, "oxygens_on_one_Si": 4, "O_O_bonds": 0}, "structure_from_the_learned_potentials": {"cell_angstrom": [10.5, 10.5, 29.0], "elements": "O Si O O O O O O Si Si O O O Si O O O Si O O Si O O O Si Si O Si Si Si Si O O O O O O Si Si O Si O Si O O O O O Si Si O O O Si O O O Si O O Si O Si O O Si Si O O O O O Hf O O O Hf O O O O O O O O O Hf O Hf O O O O O O O Hf O O O O O Hf O Hf O O O Hf O Hf Hf Hf O O O Hf O Hf Hf O O O Hf Hf O Hf O Hf O O Hf O O O Hf O Hf Hf Hf O Hf O O O B O B O O O O O B O B O B O P O O O P B O", "tags": "1100001100011111010100011011000110001000100101011100010010010101011010002121112222112222121221221112211112122222121211112112212221221111121221111111111111111111111111", "positions_angstrom": [[10.424, 4.284, 11.886], [0.802, 1.201, 9.313], [7.84, 9.416, 5.684], [8.157, 5.403, 7.473], [1.144, 0.239, 5.93], [3.814, 4.537, 5.671], [6.403, 8.833, 10.347], [6.418, 0.893, 9.831], [5.002, 1.686, 6.206], [2.759, 5.348, 6.634], [5.724, 2.92, 5.46], [4.513, 1.763, 12.368], [4.119, 9.902, 9.739], [4.422, 0.256, 12.996], [7.596, 5.039, 11.664], [5.987, 7.063, 12.203], [7.448, 3.324, 8.981], [9.197, 5.253, 11.358], [1.737, 1.59, 8.052], [3.197, 9.936, 12.243], [8.158, 5.497, 5.845], [0.932, 2.723, 5.732], [3.029, 6.828, 6.052], [9.288, 5.104, 9.751], [9.525, 8.313, 11.828], [9.995, 9.21, 8.736], [9.811, 8.703, 10.276], [1.231, 3.998, 10.893], [6.322, 9.556, 6.25], [4.019, 7.942, 6.668], [8.679, 4.283, 8.523], [5.455, 5.751, 9.981], [9.631, 6.702, 11.918], [1.177, 5.092, 6.532], [6.14, 9.698, 7.868], [0.122, 8.522, 5.687], [2.683, 3.504, 11.486], [4.744, 5.787, 8.53], [5.435, 4.437, 5.915], [9.903, 0.354, 8.786], [6.043, 5.58, 11.516], [5.652, 0.36, 5.589], [0.051, 3.935, 6.31], [5.076, 4.454, 12.209], [9.838, 3.474, 7.705], [4.965, 3.019, 10.072], [8.956, 8.503, 7.723], [1.617, 0.132, 10.265], [2.797, 9.571, 10.66], [6.122, 2.342, 9.14], [4.578, 7.365, 8.104], [5.369, 8.294, 5.836], [9.338, 4.465, 5.356], [6.498, 8.6, 11.947], [8.583, 6.984, 5.445], [2.973, 9.179, 6.577], [0.676, 2.662, 10.074], [1.333, 9.26, 6.534], [5.412, 1.902, 7.751], [1.525, 5.553, 10.249], [9.041, 8.372, 6.102], [5.701, 9.775, 12.754], [1.845, 1.586, 6.433], [8.058, 8.754, 12.341], [5.596, 4.886, 7.477], [4.285, 3.168, 11.552], [5.733, 9.962, 9.409], [3.397, 1.702, 6.023], [4.544, 4.879, 15.69], [3.217, 5.222, 8.216], [0.969, 8.95, 8.091], [6.674, 5.241, 5.216], [6.482, 7.739, 23.358], [3.296, 9.544, 16.358], [10.438, 6.0, 23.731], [9.208, 5.923, 20.092], [0.589, 6.654, 16.77], [8.968, 0.67, 17.782], [2.38, 9.497, 23.778], [5.185, 9.488, 23.727], [2.699, 4.241, 21.954], [10.479, 4.252, 21.768], [1.264, 0.214, 18.124], [6.56, 10.105, 19.459], [2.381, 5.991, 23.772], [7.954, 0.742, 21.967], [6.48, 0.74, 23.354], [7.626, 9.493, 23.784], [10.321, 4.178, 19.643], [10.485, 0.743, 21.771], [8.949, 4.129, 18.062], [10.431, 2.504, 23.722], [2.704, 0.742, 21.963], [0.268, 8.626, 17.66], [5.235, 7.733, 21.769], [7.957, 7.746, 21.973], [7.572, 5.843, 18.039], [3.966, 2.544, 20.07], [9.26, 6.782, 17.459], [5.228, 4.238, 21.762], [2.374, 2.496, 23.773], [4.64, 7.728, 18.418], [4.906, 0.824, 19.472], [9.154, 9.58, 20.144], [2.39, 6.729, 14.023], [10.487, 7.758, 21.778], [9.374, 2.578, 16.024], [7.951, 4.248, 21.961], [3.819, 5.99, 22.245], [7.622, 2.493, 23.773], [9.069, 5.996, 22.257], [1.231, 4.245, 23.351], [2.748, 7.11, 19.091], [5.234, 0.735, 21.766], [4.324, 0.586, 14.65], [5.184, 5.984, 23.723], [5.94, 8.146, 19.827], [6.411, 5.81, 19.729], [9.701, 7.802, 19.346], [4.534, 7.814, 16.348], [5.18, 2.491, 23.72], [9.245, 2.536, 20.16], [1.596, 8.73, 19.527], [1.237, 7.746, 23.361], [1.231, 0.745, 23.356], [0.95, 6.13, 18.798], [3.82, 9.492, 22.25], [7.627, 5.989, 23.782], [9.064, 2.497, 22.248], [7.668, 7.792, 18.87], [10.436, 9.504, 23.742], [3.815, 2.492, 22.243], [4.21, 9.524, 20.164], [7.968, 4.766, 15.999], [2.873, 4.028, 17.116], [0.054, 0.86, 16.609], [4.034, 7.53, 14.468], [6.477, 4.24, 23.35], [8.217, 0.85, 19.508], [9.073, 9.496, 22.262], [2.705, 7.744, 21.966], [5.346, 4.053, 19.684], [1.166, 3.288, 18.562], [3.756, 5.743, 20.103], [10.491, 4.812, 16.198], [0.27, 8.975, 14.3], [6.474, 2.248, 19.535], [1.131, 9.439, 18.434], [0.096, 10.054, 15.055], [0.078, 8.922, 12.918], [2.339, 5.032, 14.985], [0.777, 7.732, 14.861], [4.638, 0.965, 17.286], [1.819, 3.14, 17.368], [5.686, 9.495, 16.083], [5.497, 5.103, 16.63], [1.512, 2.214, 16.453], [2.089, 6.665, 10.886], [5.819, 4.316, 17.684], [9.185, 4.004, 16.458], [2.5, 6.428, 12.156], [2.669, 6.989, 17.021], [6.077, 6.377, 16.624], [4.483, 10.484, 16.12], [3.221, 4.574, 15.926], [2.296, 7.99, 10.431]]}, "structure_after_r2SCAN": {"cell_angstrom": [10.5, 10.5, 29.0], "elements": "O Si O O O O O O Si Si O O O Si O O O Si O O Si O O O Si Si O Si Si Si Si O O O O O O Si Si O Si O Si O O O O O Si Si O O O Si O O O Si O O Si O Si O O Si Si O O O O O Hf O O O Hf O O O O O O O O O Hf O Hf O O O O O O O Hf O O O O O Hf O Hf O O O Hf O Hf Hf Hf O O O Hf O Hf Hf O O O Hf Hf O Hf O Hf O O Hf O O O Hf O Hf Hf Hf O Hf O O O B O B O O O O O B O B O B O P O O O P B O", "tags": "1100001100011111010100011011000110001000100101011100010010010101011010002121112222112222121221221112211112122222121211112112212221221111121221111111111111111111111111", "positions_angstrom": [[10.421, 4.264, 11.882], [0.789, 1.193, 9.3], [7.84, 9.416, 5.684], [8.157, 5.403, 7.473], [1.144, 0.239, 5.93], [3.814, 4.537, 5.671], [6.392, 8.799, 10.306], [6.409, 0.883, 9.831], [5.002, 1.686, 6.206], [2.759, 5.348, 6.634], [5.724, 2.92, 5.46], [4.443, 1.707, 12.274], [4.104, 9.886, 9.671], [4.371, 0.189, 12.876], [7.56, 4.92, 11.649], [6.053, 7.018, 12.172], [7.448, 3.324, 8.981], [9.151, 5.188, 11.364], [1.737, 1.59, 8.052], [3.168, 9.841, 12.142], [8.158, 5.497, 5.845], [0.932, 2.723, 5.732], [3.029, 6.828, 6.052], [9.271, 5.087, 9.757], [9.499, 8.252, 11.764], [9.995, 9.21, 8.736], [9.782, 8.638, 10.224], [1.194, 3.983, 10.841], [6.322, 9.556, 6.25], [4.019, 7.942, 6.668], [8.679, 4.283, 8.523], [5.452, 5.728, 9.974], [9.525, 6.648, 11.904], [1.177, 5.092, 6.532], [6.14, 9.698, 7.868], [0.122, 8.522, 5.687], [2.653, 3.492, 11.409], [4.744, 5.787, 8.53], [5.435, 4.437, 5.915], [9.903, 0.354, 8.786], [6.031, 5.525, 11.509], [5.652, 0.36, 5.589], [0.051, 3.935, 6.31], [5.04, 4.41, 12.187], [9.838, 3.474, 7.705], [4.952, 3.016, 10.037], [8.956, 8.503, 7.723], [1.61, 0.118, 10.224], [2.77, 9.522, 10.565], [6.125, 2.335, 9.137], [4.578, 7.365, 8.104], [5.369, 8.294, 5.836], [9.338, 4.465, 5.356], [6.509, 8.566, 11.903], [8.583, 6.984, 5.445], [2.973, 9.179, 6.577], [0.618, 2.645, 10.052], [1.333, 9.26, 6.534], [5.412, 1.902, 7.751], [1.43, 5.531, 10.17], [9.041, 8.372, 6.102], [5.676, 9.739, 12.669], [1.845, 1.586, 6.433], [8.067, 8.773, 12.296], [5.596, 4.886, 7.477], [4.25, 3.139, 11.504], [5.725, 9.952, 9.4], [3.397, 1.702, 6.023], [4.648, 4.482, 15.321], [3.217, 5.222, 8.216], [0.969, 8.95, 8.091], [6.674, 5.241, 5.216], [6.341, 7.427, 22.989], [3.233, 9.292, 16.134], [10.297, 5.688, 23.363], [9.12, 5.588, 19.722], [0.641, 6.487, 16.55], [8.824, 0.48, 17.381], [2.239, 9.185, 23.41], [5.044, 9.176, 23.359], [2.557, 3.929, 21.586], [10.338, 3.94, 21.399], [1.078, 0.084, 17.898], [6.438, 9.781, 19.188], [2.24, 5.679, 23.404], [7.813, 0.43, 21.598], [6.339, 0.428, 22.986], [7.485, 9.181, 23.416], [10.255, 3.86, 19.3], [10.344, 0.432, 21.402], [8.978, 3.86, 17.663], [10.289, 2.192, 23.353], [2.563, 0.43, 21.595], [0.201, 8.442, 17.343], [5.094, 7.422, 21.401], [7.816, 7.434, 21.605], [7.596, 5.571, 17.725], [3.874, 2.247, 19.713], [9.298, 6.501, 17.196], [5.087, 3.926, 21.393], [2.233, 2.184, 23.405], [4.714, 7.457, 18.123], [4.779, 0.476, 19.204], [9.04, 9.298, 19.786], [2.431, 6.422, 13.735], [10.346, 7.446, 21.41], [9.426, 2.42, 15.592], [7.81, 3.936, 21.593], [3.678, 5.679, 21.876], [7.48, 2.181, 23.404], [8.928, 5.684, 21.889], [1.09, 3.933, 22.983], [2.785, 7.13, 18.916], [5.093, 0.423, 21.398], [4.208, 0.463, 14.508], [5.042, 5.672, 23.355], [5.999, 7.771, 19.535], [6.347, 5.496, 19.391], [9.752, 7.507, 19.075], [4.538, 7.562, 16.105], [5.038, 2.18, 23.352], [9.143, 2.24, 19.779], [1.33, 8.604, 19.313], [1.095, 7.434, 22.993], [1.09, 0.433, 22.987], [0.956, 6.079, 18.587], [3.679, 9.18, 21.881], [7.485, 5.677, 23.414], [8.923, 2.185, 21.879], [7.662, 7.488, 18.541], [10.295, 9.192, 23.374], [3.674, 2.18, 21.875], [3.957, 9.13, 19.768], [8.035, 4.605, 15.612], [2.953, 3.737, 16.784], [-0.013, 0.698, 16.294], [4.041, 7.207, 14.24], [6.335, 3.929, 22.981], [8.116, 0.538, 19.131], [8.932, 9.185, 21.893], [2.564, 7.432, 21.598], [5.298, 3.706, 19.304], [1.175, 3.115, 18.219], [3.641, 5.585, 19.775], [10.562, 4.648, 15.858], [0.386, 8.766, 14.103], [6.368, 1.928, 19.222], [0.951, 9.3, 18.183], [0.173, 9.834, 14.857], [0.174, 8.793, 12.731], [2.445, 4.694, 14.623], [0.885, 7.518, 14.606], [4.55, 0.713, 17.086], [1.853, 2.913, 17.04], [5.613, 9.298, 15.807], [5.555, 4.783, 16.284], [1.519, 1.977, 16.146], [2.121, 6.626, 10.712], [5.901, 3.99, 17.333], [9.25, 3.84, 16.066], [2.767, 6.346, 11.865], [2.7, 6.804, 16.819], [6.053, 6.089, 16.317], [4.397, 10.255, 15.91], [3.319, 4.232, 15.57], [2.236, 7.965, 10.288]]}, "run_times": ["melt and quench of 2 cells with the learned potential PET-MAD, 64 runs (166 atoms): 1,981 to 5,864 s each on 4 vCPUs (AMD EPYC, Intel Xeon).", "r²SCAN relaxation, 127 runs (166 atoms): 99 to 917 s each on 16 vCPUs (AMD EPYC, Intel Xeon).", "HSE06 single point, 4 runs (166 atoms): 399 to 1,049 s each on 16 vCPUs (AMD EPYC, Intel Xeon)."]}